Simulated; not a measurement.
{"formula": "Li3MnPtO6", "space_group": "C2", "property": "effective masses", "method": {"name": "r²SCAN without spin–orbit coupling or phonons, as the bare bands' conductivity masses, averaged over each edge's carriers at 300 K", "program": "The DFT code and BoltzTraP2 26.3.1"}, "notes": ["A carrier's mass is the harmonic mean over directions.", "The distance to the next band is the least at one k-point, among the states within 0.1 eV of the edge.", "The moments are held in their order, which a real crystal may have lost at 300 K. Another order, even of nearly the same energy, can halve or double a heavy mass.", "The remaining notes are on the crystal's structure and ground state.", "With spin–orbit coupling a gap in r²SCAN is usually too narrow, so it needn't be nearer the real one than the gap without.", "r²SCAN can choose the wrong magnetic order, or give one to a crystal that really has none."], "caution": "Some of these results are doubtful; see the notes after them.", "values": {"electron_mass_mₑ": 4.8, "electron_masses_by_direction_mₑ": {"at 9° from the normal to the bc plane": 3.8, "along b": 4.3, "at 9° from c": 7.2}, "electron_density_of_states_mass_mₑ": 4.2, "effective_density_of_conduction_states_at_300_K_per_cm3": 2.1e+20, "distance_to_the_next_conduction_band_of_its_spin_eV": 2.25, "hole_mass_mₑ": 10, "hole_masses_by_direction_mₑ": {"at 2° from the normal to the bc plane": 5.9, "at 2° from c": 15, "along b": 20}, "hole_density_of_states_mass_mₑ": 13, "effective_density_of_valence_states_at_300_K_per_cm3": 1.2e+21, "distance_to_the_next_valence_band_of_its_spin_eV": 0.04}, "structure": {"cell": {"a": 5.032, "b": 8.742, "c": 5.112, "beta": 109.42}, "sites": [["Li", "2a", 0, 0, 0], ["Li", "2a", 0, 0.3247, 0], ["Li", "2b", 0, 0.8357, 0.5], ["Mn", "2b", 0, 0.1824, 0.5], ["Pt", "2b", 0, 0.5149, 0.5], ["O", "4c", 0.2162, 0.3441, 0.7267], ["O", "4c", 0.2317, 0.1746, 0.2784], ["O", "4c", 0.2344, 0.0233, 0.7086]], "relaxed_in": "r²SCAN", "starting_structure": "a calculated one from the Open Quantum Materials Database"}, "ground_state": {"method": "r²SCAN", "program": "dft", "energy_above_hull_meV_per_atom": 82, "magnetic_order": "antiferromagnetic"}, "notes_on_the_results": {"notes": ["Spin–orbit coupling, which is left out, takes much of r²SCAN's gap, so the real masses may be far from these, and even several times lighter.", "The gap of these bands, 0.14 eV, is well under HSE06's, 0.61, but HSE06 can overstate the gaps of such compounds, so either may be the nearer.", "The real crystal may be a metal, without these band edges.", "The magnetic cell is twice as large as the crystal's primitive cell. That folds the bands, so the next band can be the same one, brought from another wavevector.", "The remaining notes are on the crystal's structure and ground state.", "Without a U, the gap in r²SCAN of a compound with moments on an open d shell can be several times too narrow."], "on_the_method": {"known_error": "We have no test on magnets or on bands as narrow as its electrons' and holes', whose masses depend strongly on the functional, and whose real carriers often hop as small polarons."}}, "run_times": {"this_property": ["r²SCAN single point with band energies, 4 runs (22 atoms, 500 k-points, spin-polarised): from 38 s (bands at 78 k-points) to 2.2 min (bands at 320 k-points) on 16 vCPUs, summing to 6.2 min.", "BoltzTraP2, band interpolation and Boltzmann transport (22 atoms, 10 bands, 336 irreducible k-points): 6 s on 4 vCPUs (AMD EPYC).", "Together these used 1.7 vCPU-hours."]}}